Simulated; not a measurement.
{"fragment": "CH3CH2CH2CH2", "formula": "C4H9", "face": "Ir(100)", "about": "Part of a network of reactions for the thermal atomic layer deposition of Ir on itself. The slab was cut from the crystal at rev-vdW-DF2's lattice (a = 3.859 Å), and is 7.7 Å thick, with its lowest 60% of atoms held. In rev-vdW-DF2 its surface energy is 22% above that of the lowest face that was tried, (111). In rev-vdW-DF2's tests of this slab with Cl, CO and an adatom, a finer k-mesh than the energies' moved an energy of adsorption by up to 0.009 eV (0.5%), a wider cell (where the site was the same) by 0.02 eV (0.9%), and more held layers by 0.06 eV (3.3%), where the percentages are of those energies' mean size. This face is as it was cut. A real clean Ir(100) takes on a denser, nearly hexagonal top layer, which many adsorbates undo, and which wasn't calculated.", "method": "Plane-wave PAW DFT. rev-vdW-DF2 made the structures and vibrations, from starts that learned potentials proposed, and r²SCAN+rVV10, optB88-vdW and RPBE are single points on those structures. optB88-vdW is close kin to rev-vdW-DF2, so their agreement shows little, and RPBE has no dispersion, so it binds large fragments too weakly. A star marks what is adsorbed. Each fragment is alone in its cell on a clean face, where a film that grows is crowded and rough. Energies are electronic, with no zero-point energy unless they say so. The slab is Ir80, with its lowest 48 atoms held, in a cell of 1.19 nm² by 27.5 Å, with a dipole correction. Its k-mesh is 2×2 shifted for structures and 3×3 shifted for energies, which are extrapolated from a Gaussian smearing of 0.2 eV. Each energy had a search for lower electronic states. rev-vdW-DF2's also tested for a magnet, and the other methods have spin only where it found one. Free molecules and solids were relaxed in rev-vdW-DF2 too, in cells and meshes of their own, and each method has one cutoff for them and the slab. Atoms count as bonded within 1.22 times the sum of their covalent radii plus 0.1 Å, and hollows of different stacking aren't told apart. Wavenumbers are with the slab held still, so by the reduced mass the stretch of a bond to one of its atoms is too low, by up to about half where that atom is much the lighter.", "search": "The learned potential PET-MAD relaxed 112 starts, which were made by docking it at random sites. It then tried 64 changes to the lowest. Another learned potential relaxed 144 more starts. DFT relaxed 5 of the proposed structures.", "known_errors": ["Against 9 binding energies of H, O and small molecules on Ru, Rh and Ir, derived from measurements, the mean absolute error was 0.33 eV (29% of the mean size) in rev-vdW-DF2, 0.49 (43%) in r²SCAN+rVV10, 0.33 (29%) in optB88-vdW and 0.29 (25%) in RPBE. In rev-vdW-DF2, all of them were too strong. RPBE's error is mostly that of NH₃ and two alkanes, which it binds too weakly or not at all. In rev-vdW-DF2, 7 differences between them of over 0.2 eV (0.61 on average) were 25% off, and 100% had the right sign. So rev-vdW-DF2 missed our pass mark (0.2 eV and 25%, with differences under 50% off and 85% right in sign). Trends between faces are barely tested. No measured case had a halogen, a precursor or a large ligand, or was on Mo or a compound.", "A random 75 early fragments were searched again, about three times as hard and from another seed. In rev-vdW-DF2 that found a state over 0.1 eV lower (3% of a mean formation energy) in 6 of them, by at most 0.8 eV. The larger ones among them had had about 50 to 65 starts on PET-MAD, where later ones have 112."], "formation_energy_eV": {"reaction": "4 CH4(g) → CH3CH2CH2CH2* + 3.5 H2(g)", "rev-vdW-DF2": 1.65, "r²SCAN+rVV10": 1.74, "optB88-vdW": 1.61, "RPBE": 3.1, "range": "1.49 eV, 74% of their mean size (0.13 eV without RPBE)", "signs": "agree"}, "in_rev-vdW-DF2": {"bonded": "C to 1 Ir", "bonds_to_the_slab_Å": {"C1–Ir(s)": [2.13]}, "own_bonds_Å": {"C1–C4": 1.52, "C4–C7": 1.52, "C7–H9": 1.15, "C7–C10": 1.52}, "bader_charge_e": -0.01, "bader_charges_e": {"C1": -0.13, "C4": 0.05, "C7": 0.04, "C10": 0.03}, "work_function_eV": {"clean": 5.81, "with_it": 5.15}, "d_band_centre_of_the_bonded_atoms_when_clean_eV": -2.02, "largest_move_of_a_slab_atom_Å": 0.08, "wavenumbers_cm-1": "22 63 89 101 172 214 247 269 429 454 646 673 814 856 973 982 1009 1045 1110 1145 1165 1208 1264 1299 1325 1359 1370 1389 1432 1435 2369 2832 2882 2913 2922 2949 2958 2981 3010", "poses_and_their_eV_above_it_on_the_structures_mesh": [["C to 1 Ir", 0.0], ["C to 1 Ir", 0.03], ["C to 1 Ir; H to 1 Ir", 0.05], ["C to 2 Ir; H to 1 Ir", 0.1], ["C to 2 Ir; H to 1 Ir", 0.11]], "structure_Å": "C1 0.00 0.00 2.20; H2 0.22 1.06 2.41; H3 -1.04 -0.19 2.50; C4 0.96 -0.91 2.96; H5 1.07 -0.51 3.99; H6 1.98 -0.85 2.51; C7 0.53 -2.36 3.06; H8 -0.44 -2.44 3.58; H9 0.29 -2.74 2.00; C10 1.57 -3.29 3.65; H11 1.82 -2.99 4.68; H12 2.50 -3.27 3.06; H13 1.21 -4.33 3.67; Ir(s) 0.04 -0.13 0.07"}, "run_times": ["a search for a fragment's poses with the learned potential PET-MAD (93 atoms): 519 s on 16 vCPUs (AMD EPYC).", "relaxations with a learned potential, and not DFT (93 atoms): 8 s on one shared H100.", "rev-vdW-DF2 relaxation of a slab, 6 runs (80 to 93 atoms): 58 to 1,019 s each on 16 vCPUs (AMD EPYC, Intel Xeon).", "rev-vdW-DF2 single point on a slab, with a search for lower electronic states, 4 runs (80 to 93 atoms): 70 to 937 s each on 16 vCPUs (AMD EPYC, Intel Xeon).", "r²SCAN+rVV10 single point on a slab, with a search for lower electronic states, 2 runs (80 to 93 atoms): 261 to 678 s each on 16 vCPUs (AMD EPYC, Intel Xeon).", "optB88-vdW single point on a slab, with a search for lower electronic states, 2 runs (80 to 93 atoms): 65 to 134 s each on 16 vCPUs (AMD EPYC, Intel Xeon).", "RPBE single point on a slab, with a search for lower electronic states, 2 runs (80 to 93 atoms): 49 to 103 s each on 16 vCPUs (AMD EPYC, Intel Xeon).", "rev-vdW-DF2 force constants of an adsorbate by finite differences in the DFT code, 3 runs (93 atoms): 710 to 1,786 s each on 16 vCPUs (AMD EPYC, Intel Xeon)."]}